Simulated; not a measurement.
{"reaction": "SiH3(OSiH3) → SiH2(OSiH3) + H", "what": "Loss of H from (siloxy)silane as a radical, in the gas", "ligands": {"OSiH3": "siloxo"}, "about": "Each species is calculated as one uncharged molecule in vacuum, in its lowest form found, whatever its form in a real solid, liquid or vapour. Molecules are chosen to fill series, and some have never been made.", "series": ["Loss of X from Si(OSiH3)X3 as a radical, in the gas", "Loss of H from SiH3Z as a radical, in the gas"], "method": {"program": "The DFT code, in Gaussian basis sets, with all electrons and scalar relativity (X2C).", "structures": "Shapes, conformers and spins were searched with the learned potential OrbMol-v2. The lowest few of each spin were then relaxed in PBE0-D3(BJ), which also gave the harmonic vibrations. That used x2c-TZVPPall on C and H, and the energies' basis on other atoms.", "energies": "Single points on those structures, each with a search for lower electronic states, in x2c-TZVPPall (quadruple zeta from K on) with added diffuse functions, and with no counterpoise correction. Open shells are unrestricted, and so is a singlet where that lowers it. Each species has the spin that is lowest in ωB97M-V, which is the main method. ωB97M(2) is a double hybrid.", "CCSD(T)": "On restricted Hartree–Fock orbitals, in x2c-TZVPPall, plus MP2's change on going to x2c-QZVPPall with added diffuse functions. Hf to Hg instead have cc-pwCVTZ-PP and cc-pwCVQZ-PP, with core potentials. The valence is correlated, with any shells just under it, and the rest is frozen. It isn't extrapolated to a complete basis.", "thermal_terms": "An ideal gas at 1 bar, of rigid rotors with PBE0-D3(BJ)'s unscaled harmonic vibrations. The entropy of modes under about 100 cm⁻¹ is damped by Grimme's formula. Only one conformer counts, so entropies and free energies of floppy molecules are rough. All the methods share these terms, and the spin–orbit shift.", "charges_and_bond_orders": "Intrinsic charges and spin populations come from the DFT code's own form of intrinsic atomic orbitals, and bond orders are Wiberg–Mayer indices in similar orbitals.", "spin_orbit_coupling": "Only degenerate radicals' first-order lowering is counted, from their PBE0 orbitals, or for a free atom from the DFT code's built-in PBE atom."}, "check_against_measurements": "On 36 measured main-group bond enthalpies (nearly all to H, halogens or alkyls, and none of them to Ga or In), ωB97M-V is off by a mean of 10 kJ/mol (3.1%), and passes the marks that were set beforehand. Its changes between like molecules are 18% off, and 40 of the 40 clear ones have the right sign. The other methods' mean errors are PBE0-D3(BJ) 4.7% on 39, r²SCAN-D4 5.4% on 39, ωB97M(2) 3.3%, CCSD(T) 3.3% on 38. Cases that the two ωB97M functionals were probably fitted to don't count for those.", "check_of_the_search": "Of 139 random reactions that were searched again, with 2.5 times the effort and other random starts, 0 of 263 species and 2 of 32 saddles came out over 4 kJ/mol lower. The largest fall in a barrier was 41 kJ/mol (13%). The reaction enthalpies moved by a mean of 0.1 kJ/mol (0.04%). That leaves out 1 whose repeat hadn't ended.", "products_less_reactants": {"enthalpy_at_298_K_kJ_per_mol": {"ωB97M-V": 391.2, "PBE0-D3(BJ)": 368.2, "r²SCAN-D4": 369.6, "ωB97M(2)": 390.7, "CCSD(T)": 390.1}, "agreement": "The 5 values agree on its sign. They span 23 kJ/mol, or 6% of ωB97M-V's.", "its_parts_kJ_per_mol": {"ωB97M-V electronic energy": 410.8, "spin–orbit shift": 0.0, "PBE0-D3(BJ) zero-point energy": -25.4, "heating to 298 K": 5.8}, "PBE0-D3(BJ)_entropy_at_298_K_J_per_mol_K": 128, "ωB97M-V_Gibbs_energy_at_1_bar_kJ_per_mol": {"298 K": 353, "500 K": 326, "700 K": 298}, "D3(BJ)_dispersion's_part_of_PBE0's_value_kJ_per_mol": 0.7}, "the_broken_bond_in_PBE0-D3(BJ)": {"ligand": "H", "distances_Å": {"Si–H": 1.486}, "bond_order": 0.92, "relaxed_force_constant_N_per_m": 280, "ligand's_intrinsic_charge_e": -0.15, "ligand's_Bader_charge_e": -0.68, "electronic_energy_to_part_the_unrelaxed_fragments_kJ_per_mol": 387, "their_relaxation_afterwards_kJ_per_mol": {"the rest": 0, "the ligand": 0}}, "ceilings_on_the_rate": {"method": "A rough ceiling, as no path was searched: the equilibrium constant, times the rate at which the two products would rejoin if every collision of hard spheres 5 Å across did so, and at most kT/h. A barrier to rejoining, a change of spin or the need to line up makes the real rate lower, perhaps by powers of ten. It's the forward rate alone, in the high-pressure limit, so a small molecule at a reactor's pressure can be far slower, and a surface far faster. The rates aren't checked against measurements, and an error of 10 kJ/mol changes one 8-fold at 300 °C. The methods share their entropies, whose error can be tenfold too, and isn't in the spread.", "200 °C": {"log10_of_the_rate_per_s": {"ωB97M-V": -25.8, "PBE0-D3(BJ)": -23.3, "r²SCAN-D4": -23.4, "ωB97M(2)": -25.7, "CCSD(T)": -25.7}, "spread_across_methods_in_powers_of_ten": 2.5, "in_ωB97M-V": {"set_by": "the products' parting", "ΔH_kJ_per_mol": 394, "log10_of_the_prefactor_of_exp(−ΔH/RT)_per_s": 17.7}}, "300 °C": {"log10_of_the_rate_per_s": {"ωB97M-V": -18.2, "PBE0-D3(BJ)": -16.1, "r²SCAN-D4": -16.3, "ωB97M(2)": -18.2, "CCSD(T)": -18.1}, "spread_across_methods_in_powers_of_ten": 2.1, "in_ωB97M-V": {"set_by": "the products' parting", "ΔH_kJ_per_mol": 395, "log10_of_the_prefactor_of_exp(−ΔH/RT)_per_s": 17.7}}, "400 °C": {"log10_of_the_rate_per_s": {"ωB97M-V": -12.9, "PBE0-D3(BJ)": -11.1, "r²SCAN-D4": -11.2, "ωB97M(2)": -12.9, "CCSD(T)": -12.8}, "spread_across_methods_in_powers_of_ten": 1.8, "in_ωB97M-V": {"set_by": "the products' parting", "ΔH_kJ_per_mol": 396, "log10_of_the_prefactor_of_exp(−ΔH/RT)_per_s": 17.8}}}, "species": [{"species": "SiH3(OSiH3)", "name": "(siloxy)silane", "formula": "H6OSi2", "spin": "singlet", "starts_relaxed": {"by the learned potential": 16, "by DFT, until clearly higher": 1}, "in_PBE0-D3(BJ)": {"bonds_to_the_centre": [{"ligand": "H", "count": 3, "distances_Å": {"Si–H": 1.485}, "bond_order": 0.92, "relaxed_force_constant_N_per_m": 280, "ligand's_intrinsic_charge_e": -0.15}, {"ligand": "OSiH3", "count": 1, "distances_Å": {"Si–O": 1.635}, "bond_order": 0.78, "relaxed_force_constant_N_per_m": 467, "ligand's_intrinsic_charge_e": -0.47}], "angles_degrees": {"H–Si–H": [109, 110], "H–Si–O": [108, 110]}, "centre's_charge_e": {"intrinsic": 0.92, "Bader": 2.88}, "dipole_moment_D": 0.3, "highest_filled_level_eV": -8.74, "orbital_gap_eV": 8.24, "zero_point_energy_kJ_per_mol": 143.1, "entropy_at_298_K_J_per_mol_K": 315, "strongest_harmonic_infrared_bands_[cm⁻¹,km/mol]": [[950, 771], [1121, 386], [2217, 314], [2222, 151], [2241, 199]], "atoms_Å": "Si 0.000 0.000 0.000; H 0.789 -1.037 -0.713; H 0.865 0.648 1.020; H -0.478 1.015 -0.967; Si -1.805 -1.666 1.918; O -1.304 -0.678 0.716; H -1.410 -3.068 1.625; H -3.280 -1.574 2.009; H -1.195 -1.252 3.208"}}, {"species": "SiH2(OSiH3)", "name": "dihydrido(siloxo)silicon", "formula": "H5OSi2", "spin": "doublet", "⟨S²⟩_in_ωB97M-V": 0.751, "starts_relaxed": {"by the learned potential": 24, "by DFT, until clearly higher": 5}, "in_PBE0-D3(BJ)": {"bonds_to_the_centre": [{"ligand": "H", "count": 2, "distances_Å": {"Si–H": 1.494}, "bond_order": 0.93, "relaxed_force_constant_N_per_m": 266, "ligand's_intrinsic_charge_e": -0.14}, {"ligand": "OSiH3", "count": 1, "distances_Å": {"Si–O": 1.638}, "bond_order": 0.86, "relaxed_force_constant_N_per_m": 458, "ligand's_intrinsic_charge_e": -0.45}], "angles_degrees": {"H–Si–H": [110], "H–Si–O": [108, 110]}, "centre's_charge_e": {"intrinsic": 0.71, "Bader": 2.16}, "centre's_intrinsic_spin_population": 0.87, "dipole_moment_D": 0.36, "highest_filled_level_eV": -6.04, "orbital_gap_eV": 3.8, "zero_point_energy_kJ_per_mol": 117.7, "entropy_at_298_K_J_per_mol_K": 329, "strongest_harmonic_infrared_bands_[cm⁻¹,km/mol]": [[917, 157], [975, 292], [1106, 437], [2195, 135], [2223, 217]], "atoms_Å": "Si 0.000 0.000 0.000; H -0.209 1.391 0.502; H 0.333 -0.914 1.126; Si 1.882 0.675 -2.395; O 1.251 -0.029 -1.056; H 1.095 0.280 -3.590; H 1.851 2.154 -2.257; H 3.281 0.214 -2.540"}}, {"species": "H", "name": "hydrogen atom", "formula": "H", "smiles": "[H]", "spin": "doublet", "⟨S²⟩_in_ωB97M-V": 0.75}], "run_times": ["search over shapes, conformers and spins, with the learned potential OrbMol-v2, 2 runs (8 to 9 atoms): 16 to 17 s each on 4 vCPUs (AMD EPYC).", "PBE0-D3(BJ) relaxations and vibrations, in the DFT code, 3 runs (1 to 9 atoms): 4 to 134 s each on 4 vCPUs (AMD EPYC, Intel Xeon).", "single points in four functionals, with PBE0's charges and bond orders, in the DFT code, 3 runs (1 to 9 atoms): 7 to 54 s each on 4 vCPUs (AMD EPYC, Intel Xeon).", "CCSD(T) in a triple-zeta basis, and MP2 in a quadruple-zeta one, in the DFT code, 2 runs (8 to 9 atoms): 17 to 27 s each on 8 vCPUs (AMD EPYC).", "CCSD(T) in a triple-zeta basis, and MP2 in a quadruple-zeta one, in the DFT code (1 atoms): 2 s on 4 vCPUs (AMD EPYC).", "PBE0-D3(BJ) single points of the two unrelaxed fragments, in the DFT code (8 atoms): 7 s on 4 vCPUs (AMD EPYC)."]}